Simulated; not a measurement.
{"formula": "C14H16CdN10O8", "space_group": "P-1", "property": "band gap", "method": {"name": "HSE06, without phonons or spin–orbit coupling, but for the values that name the coupling", "program": "dft", "known_error": ""}, "notes": ["Coordinates of k are in the reciprocal axes of the conventional cell."], "values": {"band_gap_eV": 4.0, "gap_type": "indirect", "valence_top_at": "Γ", "conduction_bottom_at": "zone-boundary point k = (0.5, 0.5, 0)", "least_direct_gap_eV": 4.21, "least_direct_gap_at": "Γ", "band_gap_with_spin_orbit_eV": 4.0}, "structure": {"cell": {"a": 6.008, "b": 7.183, "c": 12.131, "alpha": 85.05, "beta": 87.21, "gamma": 63.67}, "sites": [["Cd", "1a", 0, 0, 0], ["C", "2i", 0.0081, 0.659, 0.1776], ["C", "2i", 0.1648, 0.7304, 0.2312], ["C", "2i", 0.2725, 0.6389, 0.3329], ["C", "2i", 0.3362, 0.962, 0.2235], ["C", "2i", 0.3823, 0.0486, 0.6258], ["C", "2i", 0.4196, 0.7132, 0.3796], ["C", "2i", 0.4532, 0.8771, 0.3246], ["O", "2i", 0.121, 0.7293, 0.6012], ["O", "2i", 0.2487, 0.1481, 0.5476], ["O", "2i", 0.367, 0.7752, 0.9213], ["O", "2i", 0.3932, 0.8748, 0.6737], ["N", "2i", 0.0552, 0.4902, 0.7819], ["N", "2i", 0.1006, 0.2579, 0.9199], ["N", "2i", 0.1954, 0.8901, 0.1774], ["N", "2i", 0.2071, 0.4953, 0.8563], ["N", "2i", 0.2339, 0.357, 0.939], ["H", "2i", 0.0132, 0.2061, 0.4521], ["H", "2i", 0.0711, 0.6505, 0.6593], ["H", "2i", 0.2401, 0.5126, 0.3732], ["H", "2i", 0.2712, 0.8312, 0.6398], ["H", "2i", 0.3423, 0.6663, 0.8876], ["H", "2i", 0.3609, 0.0889, 0.1785], ["H", "2i", 0.5158, 0.7112, 0.968], ["H", "2i", 0.4896, 0.3538, 0.5422]], "relaxed_in": "r²SCAN+rVV10", "starting_structure": "a measured one from the Crystallography Open Database"}, "ground_state": {"method": "r²SCAN+rVV10", "program": "dft", "energy_above_hull_meV_per_atom": 206, "band_gap_eV": 3.26, "magnetic_order": "none"}, "notes_on_the_results": {"notes": ["Spin–orbit coupling doesn't change the gap in r²SCAN on this structure, and so is taken not to change HSE06's.", "The remaining notes are on the crystal's structure and ground state.", "Its volume ends 8% smaller than in the measured structure from which it began. The calculation leaves out thermal and zero-point expansion."]}, "run_times": {"this_property": ["HSE06 single point with band energies (49 atoms, 12 k-points, bands at 7 k-points): 26 s on 16 vCPUs (AMD EPYC).", "r²SCAN single point, 2 runs (49 atoms): 8 s (24 k-points) and 18 s (96 k-points) on 16 vCPUs (AMD EPYC).", "r²SCAN single point with band energies, 3 runs (49 atoms, 24 k-points): from 10 s (bands at 15 k-points) to 25 s (bands at 113 k-points) on 16 vCPUs (AMD EPYC), summing to 46 s.", "r²SCAN+SOC single point with band energies (49 atoms, 24 k-points, with a search for the band edges over many further k-points): 24 s on 16 vCPUs (AMD EPYC).", "Together these used 33 vCPU-minutes.", "Of these, the runs added for a study of the band edges with spin–orbit coupling (methods run: r²SCAN, r²SCAN+SOC) used 26 vCPU-minutes.", "A calculation may also rest on runs that weren't added for it."]}}